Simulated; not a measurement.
{"formula": "ThWB4", "space_group": "Cmmm", "property": "plasma frequency and Fermi velocity", "method": {"name": "r²SCAN", "program": "The DFT code and BoltzTraP2 26.3.1", "known_error": "In our tests on 28 metals, its plasma frequencies missed the measured ones by 13% in the median and were mostly too high, most of all in the magnets Fe and FeSn, at 1.7 and 2.6 times the measured."}, "notes": ["BoltzTraP2 interpolated the bands from 1720 irreducible k-points. The sums over the Fermi surface are at 300 K, without spin–orbit coupling. The plasma frequency is Drude's, unscreened. All electrons are taken to have one mean free path λ, which isn't calculated. Correlations that make electrons heavier are left out."], "values": {"plasma_frequency_eV": 3.11, "rms_fermi_velocity_1e5_m_per_s": 3.61, "resistivity_times_mean_free_path_1e-16_ohm_m2": 20.1, "lowest_plasma_frequency_eV": 2.31, "highest_plasma_frequency_eV": 3.86, "resistivity_times_mean_free_path_along_best_axis_1e-16_ohm_m2": 13.6, "resistivity_times_mean_free_path_along_worst_axis_1e-16_ohm_m2": 30.9}, "structure": {"cell": {"a": 7.512, "b": 9.651, "c": 3.764}, "sites": [["Th", "4i", 0, 0.1979, 0], ["W", "4g", 0.329, 0, 0], ["B", "4h", 0.1292, 0, 0.5], ["B", "4j", 0, 0.4101, 0.5], ["B", "8q", 0.2203, 0.3439, 0.5]], "relaxed_in": "r²SCAN", "starting_structure": "a calculated one from the Materials Project"}, "ground_state": {"method": "r²SCAN", "program": "dft", "energy_above_hull_meV_per_atom": 0, "magnetic_order": "none"}, "notes_on_the_results": {"notes": ["The plasma frequency is 3.86 eV along c, 2.94 along a and 2.31 along b, with a root mean square of 3.11. On their own k-mesh, these sums have 0.32 states per eV and atom at the Fermi level.", "The resistivity times λ is 13.6 × 10⁻¹⁶ Ω m² along c, 23.2 along a and 30.9 along b, with a harmonic mean of 20.1."]}, "run_times": {"this_property": ["r²SCAN single point with band energies, 7 runs (12 atoms, 336 k-points): from 8 s (bands at 250 k-points) to 28 s (bands at 1,720 k-points) on 16 vCPUs (AMD EPYC), summing to 92 s.", "BoltzTraP2, band interpolation and Boltzmann transport, 4 runs (12 atoms): from 3 s (3 bands, 100 irreducible k-points) to 15 s (4 bands, 1,720 irreducible k-points) on 4 vCPUs (AMD EPYC), summing to 25 s.", "Together these used 26 vCPU-minutes."]}}